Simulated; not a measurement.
{"title": "AlCl₂* → AlCl* + Cl*, at the two atoms of one dimer (Si–AlCl₂ and Si–Cl) on Si₀.₅Ge₀.₅(001)-2×1, strained to the lattice of Si (−2.0%)", "sort": "decomposition of an adsorbed fragment", "process": "epitaxy on Si₀.₅Ge₀.₅ from the vapour, or its doping, pretreatment or contamination", "equation": "AlCl₂* → AlCl* + Cl*", "surface": "Si₀.₅Ge₀.₅(001)-2×1, strained to the lattice of Si (−2.0%): rows of dimers, eight to a cell. It is clean but for the reacting site. The site is the two atoms of one dimer (Si and Si), of which the first bears AlCl₂ and the second Cl. In the equation, * marks a group on the surface.", "series": [{"series": "decomposition of an adsorbed fragment, as the reaction changes (crystal: Si₀.₅Ge₀.₅; face: (001)-2×1; cover of the other sites: none; site: the two atoms of one dimer; other atom's group: Cl; strain: that of growth on Si)", "what_changes": "the reaction", "here": "AlCl₂* → AlCl* + Cl*, at the two atoms of one dimer (Si–AlCl₂ and Si–Cl)"}, {"series": "decomposition of an adsorbed fragment, as the crystal changes (reaction: AlCl₂* → AlCl* + Cl*; face: (001)-2×1; cover of the other sites: none; other atom's group: Cl; strain: that of growth on Si; at the two atoms of one dimer (Si–AlCl₂ and Si–Cl))", "what_changes": "the crystal", "here": "Si₀.₅Ge₀.₅"}], "method": {"slab": "The slab has 7 atomic layers, and was built, before its strain, at the weighted mean of the r²SCAN+rVV10 lattice constants of Si and Ge. Its atoms are in one fixed random arrangement, apart from the site's, and other arrangements would give other values. Its lowest two layers are held, as is the underside's ending of H. The top's reconstruction and cover were chosen, and weren't tested against others. For this record DFT relaxed all but the 64 held atoms of the slab's 148 (AlGe₅₅Si₅₇H₃₂Cl₃), in a periodic cell of 15.37 by 15.37 Å at 90° (2.36 nm²) that is 25 Å high.", "dft": "Plane-wave PAW DFT in our DFT code, with a cutoff of 510 eV (around which the plane waves fade out), the single k-point (0.25, 0.25), Gaussian smearing of 0.02 eV and a dipole correction. Structures were converged on r²SCAN+rVV10's own forces, to 0.03 eV/Å unless a doubt says otherwise, by our optimiser, in which a learned potential only chooses the next point. Each energy is then a single point with a search for lower electronic states, magnetic ones included. The values in HSE06-D3(BJ), rev-vdW-DF2 and RPBE are such single points on r²SCAN+rVV10's structures, and not those methods' own minima or saddles. RPBE has no dispersion term, so can put a state that dispersion binds, as it does a large adsorbed molecule, far too high.", "search": "Paths were searched with the potential PET-MAD (PET-MAD-S 1.6, learned from r²SCAN without spin), with D3(BJ) added. From 13 choices of reacting atoms it relaxed 99 poses with the bonds half made, tried to climb from 16 of them to saddles, and drove the bonds from 10 other starts, and found 12 paths, repeats included. The choices were of these sorts: the group's Cl moves to a surface Ge atom that is two bonds from its site, and its Al atom bonds to a surface Si atom that is bonded to its site; the group's Cl moves to a surface Ge atom that is two bonds from its site, and its Al atom bonds to a surface Si atom that is two bonds from its site; the group's Cl moves to a surface Ge atom that is two bonds from its site, and its Al atom bonds to a surface Si atom that is three or more bonds from its site; the group's Cl moves to a surface Si atom that is two bonds from its site, and its Al atom bonds to a surface Si atom that is bonded to its site; the group's Cl moves to a surface Si atom that is two bonds from its site, and its Al atom bonds to a surface Ge atom that is two bonds from its site; the group's Cl moves to a surface Si atom that is two bonds from its site, and its Al atom bonds to a surface Si atom that is three or more bonds from its site; the group's Cl moves to a surface Si atom that is three or more bonds from its site, and its Al atom bonds to a surface Si atom that is bonded to its site; the group's Cl moves to a surface Si atom that is three or more bonds from its site, and its Al atom bonds to a surface Ge atom that is two bonds from its site; and 2 more. 3 of the lowest paths were then tried in DFT. The record gives one that runs downhill from the gas if there is one, and otherwise the lowest, preferring those without side reactions. Each saddle has a negative curvature in DFT, and was followed down on both sides. A lower path, or another reaction altogether, may exist. For the product and starting surface, DFT also began from a like step's form, with this step's elements put in and relaxed on a learned potential.", "zero_point_terms": "They are harmonic, from the vibrations of 13 atoms at and around the reacting bonds, with all the others held. Each is for r²SCAN+rVV10's own states, and needn't suit a method whose value is between others."}, "known_errors": ["This sort of step missed our check against measurements. Against a barrier that we estimated from the measured lifetime of SiH₃ on Si(001) and an assumed prefactor, with zero-point terms added and the lowest of our mechanisms, r²SCAN+rVV10 was 0.34 eV too low (36% of its size). On the same structures the error was 0.34 eV (37%) in HSE06-D3(BJ), 0.53 eV (56%) in rev-vdW-DF2, 0.40 eV (43%) in RPBE.", "In 94 random steps of this kind, a second search with two to four times the tries found a path more than 0.1 eV lower, or one with no barrier, in 6, where barriers averaged 1.0 eV. Six slower ones hadn't ended, and neither search can find a mechanism that wasn't among its routes.", "On our structures, mostly of non-metals, VASP's single points repeated 133 of r²SCAN+rVV10's barriers to 0.008 eV on average (1% of their mean size), and 159 reaction energies to 0.012 eV (1%). A finer k-mesh moved such values by under 0.01 eV on average (under 1%), and by 0.17 eV at most.", "Energies are electronic ones, extrapolated to no smearing, with no zero-point, thermal or entropy terms and no spin–orbit coupling. They hold for this slab and coverage, and the slab's size wasn't varied for this case."], "doubts": ["Some of these results are doubtful; see the notes after them."], "reacting_bonds": {"site_and_mechanism": "the group's Cl moves to a surface Si atom that is two bonds from its site, and its Al atom bonds to a surface Si atom that is bonded to its site", "bonds_to_break": ["Al146–Cl148"], "bonds_free_to_break_or_stay": ["Si11–Si12"]}, "outcome": "One saddle was found on the path.", "values": [{"quantity": "barrier", "definition": "The energy of the saddle less that of the surface before the step. The path itself starts 0.35 eV above the latter, and no barrier between those two was calculated.", "eV": {"r²SCAN+rVV10": 0.36, "HSE06-D3(BJ)": 0.38, "rev-vdW-DF2": 0.31, "RPBE": 0.38}, "agreement": "The slab's 3 methods with dispersion span 0.07 eV, or 19% of r²SCAN+rVV10's value.", "zero_point_term_to_add_eV": {"r²SCAN+rVV10": 0.0}}, {"quantity": "reverse barrier", "definition": "The energy of the saddle less that of the path's end.", "eV": {"r²SCAN+rVV10": 0.0, "HSE06-D3(BJ)": -0.01, "rev-vdW-DF2": 0.0, "RPBE": 0.0}, "agreement": "The slab's 3 methods with dispersion span 0.01 eV.", "zero_point_term_to_add_eV": {"r²SCAN+rVV10": 0.0}}, {"quantity": "reaction energy", "definition": "The energy of the path's end less that of the surface before the step. It's negative where the step releases energy. The product is the minimum in which this path ends, and may not be the lowest.", "eV": {"HSE06-D3(BJ)": 0.38, "rev-vdW-DF2": 0.31, "RPBE": 0.37}, "zero_point_term_to_add_eV": {"r²SCAN+rVV10": 0.0}}, {"quantity": "reaction energy to the lowest product found", "definition": "The same equation's energy, to the lowest product of a separate search over sites and conformers, which was built by rule and relaxed by DFT. No path to that product was calculated. This case's series take this value. Its route or site, before it relaxed: the group's Al atom bridges to a Ge atom of the next dimer along the row, and what it loses takes that dimer's other atom. In it Ge7 is bonded to Si8, Ge19, Al146 and Ge23; Si8 is bonded to Cl147, Ge24, Ge20 and Ge7; Al146 is bonded to Cl148, Si11, Ge7 and Ge23; Cl147 is bonded to Si8.", "eV": {"r²SCAN+rVV10": 0.02, "HSE06-D3(BJ)": 0.08, "rev-vdW-DF2": 0.12, "RPBE": 0.23}, "agreement": "The slab's 3 methods with dispersion agree on the sign, and span 0.10 eV."}], "rate_constants": {"about": "log₁₀ of rates in s⁻¹ over one saddle at one site, by harmonic transition-state theory. Each takes its method's energies, and r²SCAN+rVV10's quantum vibrations of the atoms that the zero-point terms cover, with those under 50 cm⁻¹ raised to that. The spread is that of the methods with dispersion. It isn't the whole error, since tunnelling, other paths, anharmonic motion and the other atoms' entropy are left out. None is given where a barrier is too low for the theory, or from a molecule that the method binds by under 3kT. They haven't been checked against measurements, and aren't rates of growth or etching.", "tables": [{"of": "From the surface before the step over the saddle.", "rates": [{"celsius": 400, "log10_per_second": {"r²SCAN+rVV10": 9.3, "HSE06-D3(BJ)": 9.2, "rev-vdW-DF2": 9.7, "RPBE": 9.1}, "spread_in_decades": 0.5}, {"celsius": 600, "log10_per_second": {"r²SCAN+rVV10": 9.9, "HSE06-D3(BJ)": 9.8, "rev-vdW-DF2": 10.2, "RPBE": 9.8}, "spread_in_decades": 0.4}, {"celsius": 800, "log10_per_second": {"r²SCAN+rVV10": 10.3, "HSE06-D3(BJ)": 10.2, "rev-vdW-DF2": 10.5, "RPBE": 10.2}, "spread_in_decades": 0.3}, {"celsius": 1000, "log10_per_second": {"r²SCAN+rVV10": 10.6, "HSE06-D3(BJ)": 10.5, "rev-vdW-DF2": 10.8, "RPBE": 10.5}, "spread_in_decades": 0.3}]}]}, "notes": ["HSE06-D3(BJ)'s values are less sure, since the program warned of the surface before the step, the saddle and the path's end (dispersion reference change)."], "states": {"about": "All of these are r²SCAN+rVV10's, unless a key names another method. An atom's number is its place in the cell, and a bonded neighbour is any atom within about 1.3 times the sum of the covalent radii, which at a saddle can be a mere contact. Energies count from the surface before the step, with any arriving gas far away. An imaginary wavenumber is from DFT's curvature along a direction that the optimiser's model gave, so its size is a lower limit. Bader's charges are left out where their basins were doubtful, and on a slab with covalent bonds between like atoms, where their signs can mislead. Löwdin's are on another scale, and are too positive by the electrons that their orbitals miss, as their mean shows. A slab's gap and edges are those of the whole thin slab at its k-points, surface states and underside included, so they aren't the material's own. Those points omit Γ, so they can overstate even the slab's gap, and serve only to compare states. The dipole is the whole cell's, and is positive where its positive end is on top.", "in_order": [{"state": "the surface before the step", "is": "a minimum", "energy_eV": 0.0, "lengths_Å": {"Cl148–Si15": 3.96, "Al146–Si12": 4.01, "Al146–Cl148": 2.11, "Si11–Si12": 2.38}, "bonded_neighbours_Å": {"Si11": "Si27 2.35, Si12 2.38, Ge23 2.44, Al146 2.50", "Si12": "Cl145 2.07, Ge28 2.37, Ge24 2.38, Si11 2.38", "Si15": "Si27 2.37, Si31 2.38, Ge16 2.41, Al146 2.62", "Al146": "Cl148 2.11, Cl147 2.14, Si11 2.50, Si15 2.62", "Cl148": "Al146 2.11"}, "loewdin_charges_e": {"Si11": -0.12, "Si12": 0.45, "Si15": -0.09, "Al146": 0.66, "Cl148": -0.31, "mean of all atoms": 0.04}, "gap_eV": {"r²SCAN+rVV10": 0.82, "HSE06-D3(BJ)": 1.21}, "band_edges_from_the_vacuum_eV": {"r²SCAN+rVV10": {"highest_filled": -5.66, "lowest_empty": -4.84}, "HSE06-D3(BJ)": {"highest_filled": -5.83, "lowest_empty": -4.62}}, "dipole_e_Å": -0.75}, {"state": "the path's start", "is": "a minimum", "lengths_Å": {"Cl148–Si15": 2.23, "Al146–Si12": 3.27, "Al146–Cl148": 2.41, "Si11–Si12": 2.37}, "other_bonds_since_the_reactants": "Ge16–Al146 formed"}, {"state": "the saddle", "is": "a saddle", "energy_eV": 0.36, "lengths_Å": {"Cl148–Si15": 2.14, "Al146–Si12": 3.06, "Al146–Cl148": 2.87, "Si11–Si12": 2.36}, "angles_deg": {"Al146–Cl148–Si15": 78, "Cl148–Al146–Si12": 128, "Si11–Si12–Al146": 55}, "imaginary_wavenumber_per_cm": 32, "bonded_neighbours_Å": {"Si11": "Si27 2.35, Si12 2.36, Ge23 2.51, Al146 2.59", "Si12": "Cl145 2.20, Ge24 2.34, Ge28 2.34, Si11 2.36", "Si15": "Cl148 2.14, Si31 2.31, Si27 2.31, Ge16 2.43", "Al146": "Cl147 2.10, Cl145 2.48, Si11 2.59, Ge16 2.66", "Cl148": "Si15 2.14"}, "loewdin_charges_e": {"Si11": -0.1, "Si12": 0.37, "Al146": 0.6, "Cl148": -0.2, "mean of all atoms": 0.04}, "gap_eV": {"r²SCAN+rVV10": 0.81, "HSE06-D3(BJ)": 1.2}, "dipole_e_Å": -0.52, "other_bonds_since_the_reactants": "Ge16–Al146 and Cl145–Al146 formed, and Si15–Al146 parted"}, {"state": "the path's end", "is": "a minimum", "lengths_Å": {"Cl148–Si15": 2.12, "Al146–Si12": 3.02, "Al146–Cl148": 3.07, "Si11–Si12": 2.37}, "bonded_neighbours_Å": {"Si11": "Si27 2.35, Si12 2.37, Ge23 2.51, Al146 2.59", "Si12": "Cl145 2.22, Ge24 2.34, Ge28 2.34, Si11 2.37", "Si15": "Cl148 2.12, Si31 2.31, Si27 2.31, Ge16 2.43", "Al146": "Cl147 2.10, Cl145 2.42, Si11 2.59, Ge16 2.65", "Cl148": "Si15 2.12"}, "loewdin_charges_e": {"Si11": -0.1, "Si12": 0.36, "Si15": 0.36, "Al146": 0.61, "Cl148": -0.21, "mean of all atoms": 0.04}, "gap_eV": {"r²SCAN+rVV10": 0.81, "HSE06-D3(BJ)": 1.2}, "dipole_e_Å": -0.52, "other_bonds_since_the_reactants": "Ge16–Al146 and Cl145–Al146 formed, and Si15–Al146 parted"}]}, "structures": {"about": "Positions in Å of the reacting groups and the atoms that hold them, with the vacuum along +z. The slab is periodic in its plane, so two bonded atoms may be printed a cell apart. The minima and saddles are r²SCAN+rVV10's.", "the path's start": "Si11 8.58 8.00 15.44; Si12 10.91 7.74 15.09; Si15 8.44 11.55 14.94; Ge16 10.79 11.34 15.55; Ge23 7.87 5.84 14.38; Ge24 11.54 5.73 14.06; Si27 7.86 9.60 13.87; Ge28 11.47 9.67 13.87; Si31 7.77 13.52 13.94; Cl145 11.78 7.89 17.01; Al146 9.36 9.74 17.16; Cl147 9.54 9.61 19.25; Cl148 7.57 11.34 16.98", "the saddle": "Si11 8.55 8.00 15.44; Si12 10.86 7.74 14.99; Si15 8.39 11.55 15.04; Ge16 10.76 11.34 15.54; Ge23 7.87 5.84 14.37; Ge24 11.55 5.70 14.08; Si27 7.84 9.62 13.89; Ge28 11.46 9.69 13.85; Si31 7.78 13.49 13.95; Cl145 11.63 8.00 17.03; Al146 9.69 9.54 17.18; Cl147 9.57 9.67 19.27; Cl148 7.51 11.39 16.97", "the path's end": "Si11 8.55 8.00 15.44; Si12 10.86 7.73 14.97; Si15 8.37 11.56 15.06; Ge16 10.74 11.34 15.54; Ge23 7.87 5.84 14.37; Ge24 11.56 5.70 14.07; Si27 7.84 9.63 13.90; Ge28 11.45 9.70 13.84; Si31 7.79 13.49 13.94; Cl145 11.65 7.99 17.02; Al146 9.77 9.50 17.17; Cl147 9.58 9.69 19.25; Cl148 7.42 11.46 16.95"}, "notes_on_the_results": {"doubts": ["As relaxed, the path's start differs from the surface as it was built and described: it has gained 1 Ge–Al bond and 1 Si–Cl bond.", "As relaxed, the surface differs from the surface as it was built and described: it has gained 1 Si–Al bond.", "DFT reached a form of the surface 0.30 eV below the one that it began from, and energies count from the lower. A state that doesn't share that form may be too high by about as much.", "The program warned of the lowest product in HSE06-D3(BJ) (dispersion reference change)."]}, "run_times": ["relaxations with the learned potential PET-MAD and D3(BJ) (148 atoms): 59 s on 8 vCPUs (Intel Xeon).", "r²SCAN+rVV10 relaxation in our DFT code, with the learned potential PET-MAD choosing the steps, 18 runs (148 to 150 atoms): 73 to 845 s each on 16 vCPUs (AMD EPYC, AMD EPYC 9755, Intel Xeon).", "r²SCAN+rVV10 single point in our DFT code, with a search for lower electronic states, 20 runs (148 atoms): 228 to 650 s each on 16 vCPUs (AMD EPYC, AMD EPYC 9755, Intel Xeon, Intel Xeon 6975P-C).", "search for the step's paths with the learned potential PET-MAD and D3(BJ) (148 atoms): 2,658 s on 16 vCPUs (AMD EPYC).", "r²SCAN+rVV10 search for saddles and their ends in our DFT code, with the learned potential PET-MAD choosing the steps (148 atoms): 760 s on 16 vCPUs (AMD EPYC).", "rev-vdW-DF2 single point in our DFT code, with a search for lower electronic states, 2 runs (148 atoms): 283 to 341 s each on 16 vCPUs (AMD EPYC 9755, Intel Xeon).", "RPBE single point in our DFT code, with a search for lower electronic states, 2 runs (148 atoms): 169 to 196 s each on 16 vCPUs (AMD EPYC, AMD EPYC 9755).", "HSE06-D3(BJ) single point in our DFT code, with a search for lower electronic states, 2 runs (148 atoms): 29 to 37 s each on one H100.", "rev-vdW-DF2 single points on 2 structures in our DFT code, with a search for lower electronic states (148 atoms): 190 s on 16 vCPUs (AMD EPYC).", "RPBE single points on 2 structures in our DFT code, with a search for lower electronic states (148 atoms): 161 s on 16 vCPUs (AMD EPYC).", "HSE06-D3(BJ) single points on 2 structures in our DFT code, with a search for lower electronic states (148 atoms): 69 s on one H100.", "r²SCAN+rVV10 force constants by finite differences in our DFT code, 3 runs (148 atoms): 2,389 to 3,041 s each on 16 vCPUs (AMD EPYC 9755, Intel Xeon).", "search for the lowest product with the learned potential PET-MAD and D3(BJ) (148 atoms): 339 s on 16 vCPUs (Intel Xeon)."]}